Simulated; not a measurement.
{"what": "Modifying a surface, as before an etch: N replaced by O, on bare cubic TaN(100)", "coverage": "6 exchanges in the cell, which is 7.8 per nm², or 3/4 for each (1×1) cell of the unreconstructed face", "series": "The coverage changes, through 1, 2, 4, 6 and 8 in the cell.", "method": "Plane-wave PAW DFT in our DFT code, with a smooth cutoff centred on 570 eV, a shifted 4×4 mesh, a dipole correction, and Gaussian smearing of 0.2 eV, extrapolated to zero. Slabs and gases were relaxed in r²SCAN+rVV10. RPBE and rev-vdW-DF2 are single points on the r²SCAN+rVV10 structures and lattice, and of those only rev-vdW-DF2 has dispersion. The cell keeps the untreated lattice, so a modified layer can be strained. Energies have no zero-point, thermal or spin–orbit terms, and none is a barrier. Each slab's energy had a search for lower electronic states, spin-polarised ones included. Each gas is the lowest of a few shapes, in each functional's own lowest spin, which needn't be the measured ground state.", "starting_surface": "Ta₃₂N₃₂, over 77.0 Å². The slab was cut from the bulk crystal, with 4 atomic layers. The lowest 2 are held at the bulk's places.", "search": "Basin hopping with short anneals, on the learned potentials PET-MAD-XS and PET-MAD-S (1.6), which have no spin, tried 8,907 structures, with the added atoms on the surface, in its bonds and beneath it. From the lowest, 200 more were tried on another learned potential. The lowest structures at a lower coverage (repeated at other sites) and at a neighbouring coverage (after a further search) were also tried here, first on a learned potential. The surface's own atoms could move, but none was added or lost beyond the exchange, which fixes only the net composition. A structure didn't count if a molecule had come off, if two like added atoms had bonded, if one lay among the held atoms, or if it stood over 6 Å above the starting top. DFT calculated 16 of them and relaxed 8, with PET-MAD-S choosing the optimiser's steps. DFT ranked them without spin, apart from the few that had a search for lower states, and then tried 15 of the others again with spin. The lowest in this cell needn't be the real surface's form, nor one that it can reach.", "known_errors": "This surface's values haven't been checked against measurements. On elemental metals, r²SCAN+rVV10 overbound 14 measured adatoms by a mean 12% of their bonds (0.41 eV), and RPBE erred by 5%. Against nine measured enthalpies of reactions among main-group gases, the bare electronic energies were off by a mean 2% (0.16 eV) in r²SCAN+rVV10, 8% in RPBE, 5% in rev-vdW-DF2 and 2% in HSE06. Against four of tungsten's fluorides, which also lack spin–orbit coupling, r²SCAN+rVV10 overbound by a mean 7% (0.9 eV). Removal energies haven't been checked against measurements, and aren't etch rates. They can jump by several eV between coverages, with how well the hole heals. Of about 1,600 whose remaining atoms another calculation also reached, a fifth were over 10% lower with the rest in its lowest known form. RPBE's removal energies can be far below the others'. In one test each on Si, TiN and HfO₂, relaxing the slabs in RPBE at its own volume raised them by 1, 5 and 19% (up to 0.65 eV), which closed under a fifth of that difference. A second search, twice as hard and from another seed, ended over 0.05 eV a cell above or below the first in 3 of 78 plain overlayers, and in 33 of 76 rebuilt layers. Those 33 differed by a median 3% of the mean reaction energy (0.04 eV), and four by over 10%. On the same structures and one k-point, VASP differed from our DFT code by a mean 0.7% in both 173 reaction energies (0.01 eV) and 100 removal energies (0.03 eV). Lower structures can still have been missed. A rebuilt layer's shift of levels depends on the structure that its search ended in, which all the methods share. In 76 such layers a second search moved it by a mean 22% (0.24 eV) in r²SCAN+rVV10, and by up to 2 eV, with a change of sign. It moved 78 plain overlayers' shifts by a mean 4%, and seven of those by 0.05 to 0.5 eV. We relaxed four structures on this face again in r²SCAN+rVV10, on a slab with two more free layers. That lowered their mean reaction energies by 1 to 6% (0.06 to 0.30 eV), and moved their changes of the work function by at most 8%. The thicker slab needn't be converged either.", "doubts": ["Some of these results are doubtful; see the notes after them."], "lowest_structure_in_r²SCAN+rVV10": "Back bonds broken in the cell, besides those of the atoms that were exchanged: 16. Added atoms that lie beneath a neighbour: 0. Atoms other than H, N, O, S and halogens that lie over 1.2 Å from the starting places that they best match: 4 Ta (up to 1.9 Å). New bonds among the surface's own atoms: 6 Ta–N. These changes count from a shifted, turned or mirrored copy of the starting surface, which is nearer to this structure.", "reaction_energies_eV (negative is downhill)": [{"reaction": "N(surface) + H₂O(g) + 1/2 H₂(g) → O(surface) + NH₃(g)", "mean_from_the_starting_surface": {"RPBE": -1.31, "rev-vdW-DF2": -0.84}, "methods_on_its_sign": "they agree", "mean_from_4_to_6_in_the_cell": {"RPBE": -0.41, "rev-vdW-DF2": -0.23}}, {"reaction": "N(surface) + 1/2 O₂(g) → O(surface) + 1/2 N₂(g)", "mean_from_the_starting_surface": {"r²SCAN+rVV10": -2.65, "RPBE": -2.87, "rev-vdW-DF2": -2.42}, "methods_on_its_sign": "they agree"}], "taking_off_an_atom": {"about": "The energy to take one atom of the surface into the gas, alone or with ligands from within 5 Å. PET-MAD-S ranked up to 12 unlike atoms that have enough within that reach, mostly with only their own and the nearest others, and DFT relaxed what the easiest of those left behind. That had no further search, so each value is an upper bound on its reaction's energy in this cell. A lone atom was taken from a modified site. Bonds and moves are net changes, since a like atom can drop into the hole. Only these products were tried.", "from_this_surface": [{"leaves_as": "Ta(g)", "its_unpaired_electrons_in_r²SCAN+rVV10": 3, "energy_eV": {"RPBE": 10.69, "rev-vdW-DF2": 12.0}, "methods_on_the_sign": "they agree", "bonds_cut": {"Ta–N": 4, "Ta–O": 1}, "atoms_tried": 3, "largest_move_of_the_rest_Å": 0.31, "doubts": ["Some of these results are doubtful; see the notes after them."], "notes_on_the_results": {"doubts": ["It's magnetic in r²SCAN+rVV10 (1.9 μB over all atoms) but hardly or not at all in rev-vdW-DF2, so that may be r²SCAN's known excess of magnetism."]}}, {"leaves_as": "TaO₂(g)", "its_unpaired_electrons_in_r²SCAN+rVV10": 1, "energy_eV": {"RPBE": 7.39, "rev-vdW-DF2": 9.01}, "methods_on_the_sign": "they agree", "bonds_cut": {"Ta–N": 3, "Ta–O": 3}, "its_ligands": "It had 2 of its 2 ligands already.", "atoms_tried": 3, "largest_move_of_the_rest_Å": 0.37, "doubts": ["Some of these results are doubtful; see the notes after them."], "notes_on_the_results": {"doubts": ["It's magnetic in r²SCAN+rVV10 (1.8 μB over all atoms) but hardly or not at all in rev-vdW-DF2, so that may be r²SCAN's known excess of magnetism."]}}, {"leaves_as": "NO(g)", "its_unpaired_electrons_in_r²SCAN+rVV10": 1, "energy_eV": {"RPBE": 7.4, "rev-vdW-DF2": 8.23}, "methods_on_the_sign": "they agree", "bonds_cut": {"Ta–N": 3, "Ta–O": 2}, "its_ligands": "It had none of its 1 ligand, and took 1 from other atoms.", "atoms_tried": 3, "largest_move_of_the_rest_Å": 0.36, "doubts": ["Some of these results are doubtful; see the notes after them."], "notes_on_the_results": {"doubts": ["It's magnetic in r²SCAN+rVV10 (2.3 μB over all atoms) but hardly or not at all in rev-vdW-DF2, so that may be r²SCAN's known excess of magnetism.", "In r²SCAN+rVV10 the program warned of: unconfirmed state.", "In RPBE the program warned of: unconfirmed state.", "In rev-vdW-DF2 the program warned of: unconfirmed state."]}}], "from_the_starting_surface": [{"leaves_as": "Ta(g)", "its_unpaired_electrons_in_r²SCAN+rVV10": 3, "energy_eV": {"r²SCAN+rVV10": 9.05, "RPBE": 7.91, "rev-vdW-DF2": 9.18}, "methods_on_the_sign": "they agree", "bonds_cut": {"Ta–N": 5}, "atoms_tried": 1, "largest_move_of_the_rest_Å": 0.29}]}, "the_modified_layer": {"about": "All in r²SCAN+rVV10, as means over each group. For the surface's own atoms, two numbers are the values before and after the modification. Bonds are judged by distance. A back bond joins two of the starting surface's atoms, other than H and terminal groups, and counts as broken once it's 25% longer or another atom has gone into it. ICOHP (more negative for a stronger covalent bond, and not a bond energy) and the bond order ICOBI come from our DFT code's own, still provisional projection, and compare only between bonds of the same elements. Bader's charges are left out where their basins are in doubt. Löwdin's depend on the projection, and show only trends.", "added_atoms": [{"atoms": "4 O, bonded to 2 Ta", "height_over_those_Å": 1.06, "Bader_charge_e": -1.16, "Löwdin_charge_e": -0.6, "O–Ta": {"length_Å": 1.928, "range_Å": [1.9, 1.95], "ICOHP_eV": -6.98, "ICOBI": 0.89}}, {"atoms": "2 O, bonded to 3 Ta", "height_over_those_Å": 0.84, "Bader_charge_e": -1.26, "Löwdin_charge_e": -0.7, "O–Ta": {"length_Å": 2.09, "range_Å": [2.07, 2.13], "ICOHP_eV": -4.47, "ICOBI": 0.54}}], "lowest_and_highest_added_atom_over_the_starting_top_Å": [0.86, 1.55], "mean_distance_to_the_nearest_like_added_atom_Å": {"O": 2.94}, "the_surface's_atoms": [{"atoms": "4 Ta, bonded to 1 O of the added atoms", "rise_Å": 0.13, "Bader_charge_e": [1.9, 2.08], "change_of_Löwdin_charge_e": 0.21, "back_bonds_an_atom": {"before": 5.0, "kept": 3.5, "broken": 0.5, "lost_in_the_exchange": 1.0, "new": {"N": 0.5}}, "kept_back_bonds": {"to": "N", "length_Å": [2.219, 2.148], "ICOHP_eV": [-3.92, -4.52], "ICOBI": [0.541, 0.631]}}, {"atoms": "2 Ta, bonded to 2 O of the added atoms", "rise_Å": 0.84, "Bader_charge_e": [1.9, 2.73], "change_of_Löwdin_charge_e": 0.57, "back_bonds_an_atom": {"before": 5.0, "kept": 3.0, "broken": 1.0, "lost_in_the_exchange": 1.0, "new": {"N": 1.0}}, "kept_back_bonds": {"to": "N", "length_Å": [2.218, 2.132], "ICOHP_eV": [-3.92, -4.92], "ICOBI": [0.543, 0.673]}}, {"atoms": "2 Ta, bonded to 3 O of the added atoms", "rise_Å": 0.83, "Bader_charge_e": [1.9, 2.8], "change_of_Löwdin_charge_e": 0.66, "back_bonds_an_atom": {"before": 5.0, "kept": 3.0, "broken": 2.0}, "kept_back_bonds": {"to": "N", "length_Å": [2.169, 2.184], "ICOHP_eV": [-4.19, -4.43], "ICOBI": [0.59, 0.598]}}], "broken_back_bonds_in_the_cell": 16, "the_cell's_net_and_summed_absolute_moments_μB": {"after": [3.31, 3.3], "note": "2.8 of that last sum lies on the held atoms at the slab's back, and not in the modified layer."}}, "levels_eV": {"work_function_before_and_after": {"r²SCAN+rVV10": [3.12, 5.3], "RPBE": [2.94, 5.03], "rev-vdW-DF2": [3.52, 5.46]}, "its_change": {"RPBE": 2.09, "rev-vdW-DF2": 1.95}}, "other_structures": {"others_that_r²SCAN+rVV10_relaxed_to_within_0.01_to_0.2_eV_a_cell": 3, "some_with_other_sites_or_bonds (which needn't be the next lowest)": [{"r²SCAN+rVV10_energy_above_this_one_eV_a_cell": 0.22, "added_atoms": "4 O bonded to 3 Ta; 2 O bonded to 2 Ta. Broken bonds of the surface's own: 18. New ones: 6."}]}, "structure": {"about": "Relaxed in r²SCAN+rVV10, in Cartesian Å, and without its 32 deepest atoms.", "cell": [[8.774, 0.0, 0.0], [0.0, 8.774, 0.0], [0.0, 0.0, 26.0]], "added": ["O 6.71 6.70 10.34", "O 2.33 2.31 10.34", "O 0.12 4.52 10.34", "O 4.51 0.13 10.34", "O 0.73 7.31 9.64", "O 5.11 2.92 9.64"], "others": ["N 2.97 5.16 9.72", "N 7.35 0.77 9.72", "Ta 1.59 3.78 9.28", "Ta 5.98 8.17 9.28", "Ta 3.64 1.44 9.27", "Ta 8.02 5.83 9.27", "Ta 6.80 2.36 8.57", "Ta 2.41 6.75 8.57", "Ta 4.56 4.61 8.57", "Ta 0.17 0.22 8.57", "N 6.76 4.57 8.37", "N 2.38 0.18 8.37", "N 0.21 2.40 8.29", "N 4.60 6.79 8.29", "N 5.36 0.97 7.86", "N 0.98 5.36 7.86", "N 7.56 7.56 7.86", "N 3.17 3.17 7.86", "Ta 2.30 4.49 6.36", "Ta 6.68 0.10 6.36", "Ta 0.08 6.66 6.35", "Ta 4.47 2.27 6.35", "Ta 8.71 2.13 6.34", "Ta 4.32 6.52 6.34", "Ta 6.47 4.27 6.30", "Ta 2.08 8.66 6.30"]}, "notes_on_the_results": {"doubts": ["It's magnetic in r²SCAN+rVV10 (3.3 μB over all atoms) but hardly or not at all in rev-vdW-DF2, so that may be r²SCAN's known excess of magnetism."]}, "run_times": ["r²SCAN+rVV10 relaxation of the starting surface in our DFT code, with other functionals' single points (64 atoms): 1,971 s on 16 vCPUs (AMD EPYC).", "r²SCAN+rVV10 relaxations of a gas in our DFT code, with other functionals' single points, 8 runs (1 to 4 atoms): 29 to 800 s each on 8 vCPUs (AMD EPYC).", "relaxations with the treatment undone, on the learned potential PET-MAD-S (1.6): 43 s on 32 vCPUs (Intel Xeon 6975P-C).", "r²SCAN+rVV10 relaxations of the surfaces that products leave behind, in our DFT code, with other functionals' single points, 2 runs (62 to 63 atoms): 1,240 to 10,097 s each on 32 vCPUs (AMD EPYC).", "basin hopping on the learned potentials PET-MAD-XS and PET-MAD-S (1.6), 3 runs (64 atoms): 535 to 839 s each on 16 vCPUs (AMD EPYC, Intel Xeon).", "random changes to structures, with no calculation: 7 s on 4 vCPUs (Intel Xeon).", "relaxations with a learned potential, and not DFT, 3 runs (64 atoms): 2 to 28 s each on one shared H100.", "r²SCAN+rVV10 relaxations of a coverage's candidates in our DFT code, with other functionals' single points, 2 runs (64 atoms): 7,863 to 10,153 s each on 32 vCPUs (AMD EPYC, Intel Xeon)."]}